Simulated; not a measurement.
{"formula": "SrSbSe3", "space_group": "P2_12_12_1", "property": "Bader charges", "method": {"name": "r²SCAN+rVV10, with Bader's analysis of the density", "program": "our DFT code", "known_error": "In our tests on over 100 crystals, our DFT code's and VASP's mean charges of an element differed by 0.01 e in the median, and by about 0.3 e at most, in perchlorates, where our DFT code's match a calculation with all the electrons."}, "notes": ["Sites are numbered by element in the order of the structure's list, and are given only where an element's atoms differ by 0.05 e or more.", "A Bader charge is not an oxidation state: in a salt it's usually smaller, and in an alloy it also counts how the atoms share the space.", "Our own script averages the atoms' charges, and gives any maximum of the density on a bond between two like atoms of a non-metal or metalloid to those atoms.", "The values leave out spin–orbit coupling.", "The remaining notes are on the crystal's structure and ground state.", "Without spin–orbit coupling, a narrow gap in r²SCAN+rVV10 of a compound of Sb, Te, Hg or Tl can be too wide as well as too narrow."], "values": {"mean_charges_e": {"Sr": 1.51, "Sb": 0.99, "Se": -0.83}, "charges_of_unlike_sites_e": {"Sr1": 1.5, "Sr2": 1.51, "Sr3": 1.55, "Sr4": 1.51, "Se1": -0.31, "Se2": -0.88, "Se3": -0.79, "Se4": -0.82, "Se5": -0.63, "Se6": -1.08, "Se7": -0.8, "Se8": -1.09, "Se9": -1.08, "Se10": -0.78, "Se11": -0.61, "Se12": -1.14}, "mean_basin_volumes_Å3": {"Sr": 18.8, "Sb": 24.3, "Se": 31.4}}, "structure": {"cell": {"a": 4.241, "b": 15.52, "c": 33.382}, "sites": [["Sr", "4a", 0.2013, 0.0393, 0.0785], ["Sr", "4a", 0.2349, 0.1128, 0.9537], ["Sr", "4a", 0.2386, 0.9759, 0.2087], ["Sr", "4a", 0.2534, 0.8229, 0.3262], ["Sb", "4a", 0.2328, 0.3095, 0.388], ["Sb", "4a", 0.2308, 0.3725, 0.5115], ["Sb", "4a", 0.2413, 0.218, 0.274], ["Sb", "4a", 0.247, 0.4381, 0.6354], ["Se", "4a", 0.1138, 0.3005, 0.9066], ["Se", "4a", 0.1741, 0.6483, 0.2745], ["Se", "4a", 0.192, 0.7696, 0.1693], ["Se", "4a", 0.1915, 0.8383, 0.0537], ["Se", "4a", 0.2377, 0.7695, 0.5367], ["Se", "4a", 0.2207, 0.4691, 0.9897], ["Se", "4a", 0.213, 0.8982, 0.9341], ["Se", "4a", 0.2205, 0.5332, 0.8619], ["Se", "4a", 0.235, 0.4029, 0.1144], ["Se", "4a", 0.2305, 0.9648, 0.814], ["Se", "4a", 0.2478, 0.8263, 0.6502], ["Se", "4a", 0.2524, 0.3731, 0.2397]], "relaxed_in": "r²SCAN+rVV10", "starting_structure": "a calculated one from the Materials Project"}, "ground_state": {"method": "r²SCAN+rVV10", "program": "our DFT code", "energy_above_hull_meV_per_atom": 0, "magnetic_order": "none"}, "run_times": {"this_property": ["Our DFT code, r²SCAN+rVV10 single point with Bader charges (80 atoms, 20 k-points): 8.2 min on 16 vCPUs (Intel Xeon)."]}}